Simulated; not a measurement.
{"material": "amorphous SiO₂/largely crystalline HfO₂ with an oxide layer of 75% Sc and 25% Bi", "family": "dipole layers between amorphous silica and largely crystalline hafnia", "design": {"dopant": "Bi", "codopant": "Sc", "share": 75}, "added_cations_1e14_per_cm2": {"Bi": 1.81, "Sc": 5.44}, "method": "Learned potentials made this structure. NEP89 quenched the two films, and PET-MAD relaxed them, and then, with every mass set to 25 u, melted the middle of the stack at 5000 K, held it at 3200 K for 4.5 ps, cooled it to 1400 K in 9 ps and then to 100 K, and relaxed it. r²SCAN at 500 eV (PAW, Γ point, dipole correction) then relaxed it for up to 12 steps, towards 0.12 eV/Å. Atoms tagged 0 stayed where the potentials put them, and those tagged 2 moved as one body. The undoped stacks' and crystalline oxides' values were calculated beforehand in the DFT code, with the same PAW files. A threshold shift is the vacuum step of a blank, which is the same stack with a layer of HfO₂, less this stack's.", "check_against_measurements": "This method missed its check: for six elements, differences between mean shifts were 0.32 V off, where 0.25 was allowed and predicting no change gives 0.44. That supports a large change's direction, and not its size. The other quantities are unchecked. No measured shift was compared for Bi. Measured with Sc alone, in other stacks: −0.05 V for a whole film of its oxide, with fixed charge taken out (Adachi et al., ECS Transactions 11(4), 157, 2007).", "limits": "There is no silicon channel, gate metal or fixed charge, and the layer was put at the interface by hand. The potentials have no explicit long-range electrostatics. PET-MAD's energies favour large dipoles more than r²SCAN's do, so it probably exaggerates differences between layers. The slab's free faces can set its gap. The melt's height is fixed by an assumed volume for each oxide, which the added thickness mostly repeats.", "note": "This is one small glass. Its step scatters from glass to glass by 0.6 to 1.2 V, depending on the layer, so only the mean of many is a prediction. A state's shares are as the DFT code divides it among the atoms, and another division would give other shares.", "zero_of_the_shifts": "The blank only adds HfO₂ to HfO₂, which should shift nothing, yet its vacuum step lies 0.26 ± 0.05 V from that of the stack with no layer, for an unknown cause. So the zero of these shifts is unsure by about that much, and those from the blank were mostly more negative than the measured ones.", "threshold_shift_of_all_cells_V": {"mean": -0.292, "standard_error": 0.066, "cells": 126, "mean_from_the_stack_with_no_layer": -0.022}, "r2SCAN": {"vacuum_step_hafnia_less_silica_eV": -0.755, "slab_gap_eV": 4.25, "highest_filled_state_shares": {"O": 0.95, "Si": 0.0, "Hf": 0.04, "Bi": 0.0, "Sc": 0.0}, "lowest_empty_state_shares": {"O": 0.44, "Si": 0.02, "Hf": 0.08, "Bi": 0.4, "Sc": 0.06}, "threshold_shift_V": -0.867, "largest_force_left_eV_per_angstrom": 0.118, "dopants": {"Bi": {"effective_coordination_number": 3.63, "oxygen_bond_angstrom": 2.216, "share_of_its_oxygens_on_Si": 0.5, "share_of_its_oxygens_on_Hf": 0.17}, "Sc": {"effective_coordination_number": 4.8, "oxygen_bond_angstrom": 2.049, "share_of_its_oxygens_on_Si": 0.33, "share_of_its_oxygens_on_Hf": 0.59}}, "Si_O_Si_bridges": 43, "oxygens_on_one_Si": 10, "O_O_bonds": 0}, "structure_from_the_learned_potentials": {"cell_angstrom": [10.5, 10.5, 29.0], "elements": "O Si O Si O O O Si Si Si Si O O O O O O O Si O O O O O O O O Si Si O O O Si Si Si Si O O O O O Si O Si Si O O Si O O O Si Si Si O O Si O O O O O O O O O O Si Si O O Si O O O O Hf O Hf O Hf O O O O O O O Hf O O O O Hf O Hf Hf Hf Hf Hf O O O O O O O O Hf Hf O O O O O O O O Hf Hf O O Hf O Hf O O Hf O Hf O Hf O O Hf O Hf O Hf Hf O Hf O O O O Bi O O Sc O Sc O O O Sc Sc O Sc O O Bi O Sc", "tags": "11100011011101111000110011011101001011001111000111100000000100000100000112211211111112122112122122112222121111211122211212222222211211212212112211111111111111111111", "positions_angstrom": [[8.199, 4.78, 12.28], [3.397, 2.878, 12.113], [8.743, 1.967, 12.562], [8.991, 2.382, 6.434], [5.299, 9.043, 7.333], [9.316, 6.219, 5.348], [2.484, 2.283, 13.263], [6.865, 10.021, 13.64], [4.609, 7.704, 7.916], [1.635, 4.946, 11.108], [7.936, 1.202, 11.405], [2.289, 10.376, 10.762], [9.418, 9.768, 7.695], [3.47, 8.264, 12.198], [6.883, 5.647, 9.76], [2.916, 4.534, 12.018], [4.284, 5.16, 9.658], [3.86, 3.095, 8.221], [1.38, 1.75, 6.793], [6.755, 5.609, 5.34], [0.307, 4.453, 11.88], [4.902, 7.621, 9.519], [10.026, 8.776, 5.347], [5.055, 3.831, 6.082], [10.385, 0.989, 14.427], [8.756, 0.696, 10.048], [8.08, 2.36, 7.788], [5.397, 6.221, 10.196], [9.466, 5.31, 11.574], [9.696, 6.891, 11.991], [10.437, 7.407, 7.546], [7.062, 0.03, 12.069], [5.292, 5.45, 6.014], [2.692, 6.386, 6.365], [2.736, 0.988, 9.607], [8.342, 5.941, 8.974], [5.381, 6.071, 11.819], [9.484, 5.37, 9.922], [0.071, 2.704, 6.706], [8.96, 0.892, 5.729], [2.368, 10.129, 13.662], [2.453, 9.468, 12.117], [1.57, 6.58, 10.993], [0.378, 7.681, 11.218], [9.948, 10.167, 6.197], [8.339, 5.241, 7.533], [8.464, 3.611, 5.515], [7.65, 1.443, 9.058], [5.323, 10.161, 14.086], [0.884, 8.836, 12.226], [7.072, 2.281, 10.414], [4.161, 2.634, 6.699], [5.199, 0.071, 7.848], [8.218, 5.172, 5.914], [0.951, 0.298, 6.195], [2.693, 2.35, 6.027], [10.4, 7.28, 5.915], [2.547, 5.174, 7.458], [3.906, 0.121, 8.826], [10.444, 8.484, 9.898], [8.208, 7.57, 8.814], [5.4, 6.366, 7.381], [3.919, 6.022, 5.331], [6.625, 0.3, 8.556], [1.715, 1.569, 8.356], [3.12, 2.218, 10.613], [4.995, 1.237, 6.722], [9.597, 8.398, 8.545], [3.162, 4.442, 8.786], [3.12, 7.67, 7.259], [1.366, 6.71, 5.513], [8.933, 1.63, 14.183], [2.547, 4.667, 17.807], [1.818, 9.72, 23.665], [1.818, 6.222, 23.669], [5.742, 3.0, 16.314], [6.646, 6.334, 18.135], [1.816, 2.72, 23.666], [3.843, 3.932, 16.3], [2.799, 6.206, 19.852], [4.067, 1.047, 19.592], [0.101, 6.268, 20.024], [2.902, 2.66, 19.32], [3.504, 4.974, 14.781], [2.432, 2.453, 16.356], [4.223, 4.472, 21.656], [5.362, 6.272, 19.953], [9.472, 4.478, 21.654], [2.968, 7.971, 23.241], [5.299, 0.811, 18.071], [0.127, 9.637, 19.94], [9.476, 7.97, 21.656], [7.476, 8.54, 13.802], [2.965, 0.97, 23.238], [6.743, 0.973, 21.852], [7.278, 4.106, 15.758], [0.382, 9.72, 22.136], [5.633, 6.222, 22.14], [3.975, 7.971, 19.472], [9.193, 7.965, 19.539], [9.469, 0.977, 21.653], [1.498, 4.472, 21.851], [9.509, 9.724, 23.604], [9.507, 2.724, 23.605], [0.123, 2.766, 19.98], [9.51, 6.222, 23.611], [8.108, 9.734, 19.932], [7.803, 8.1, 18.012], [1.25, 9.582, 18.138], [9.147, 4.376, 19.503], [6.747, 4.473, 21.85], [0.01, 4.562, 18.014], [8.12, 2.645, 19.75], [5.015, 4.947, 17.82], [4.219, 0.972, 21.655], [7.07, 6.222, 23.668], [4.26, 9.723, 23.613], [0.337, 0.978, 18.083], [6.687, 9.736, 18.496], [8.214, 0.972, 23.237], [2.869, 9.947, 19.304], [4.26, 6.219, 23.609], [8.219, 7.971, 23.24], [1.502, 7.971, 21.85], [2.965, 4.47, 23.24], [7.066, 2.724, 23.667], [6.75, 7.97, 21.851], [5.629, 2.723, 22.139], [7.068, 9.72, 23.666], [9.324, 0.982, 19.508], [2.23, 7.541, 14.612], [5.63, 9.721, 22.14], [7.884, 0.833, 17.98], [6.409, 4.743, 14.079], [0.38, 2.722, 22.136], [5.337, 9.664, 20.058], [8.217, 4.472, 23.239], [1.494, 0.971, 21.849], [3.975, 4.559, 19.509], [0.382, 6.223, 22.14], [1.588, 9.984, 16.143], [1.319, 6.232, 18.417], [4.224, 7.977, 21.658], [4.256, 2.721, 23.608], [4.961, 2.874, 12.363], [1.809, 4.298, 9.656], [0.601, 8.84, 14.62], [8.733, 2.978, 15.047], [4.922, 7.31, 14.512], [6.646, 2.458, 18.312], [7.769, 0.556, 14.538], [3.53, 6.441, 13.354], [8.087, 6.166, 19.597], [7.65, 4.288, 17.852], [5.32, 8.065, 17.968], [1.78, 1.35, 14.79], [6.325, 4.223, 12.16], [7.19, 6.156, 16.106], [1.251, 2.874, 18.147], [2.535, 7.86, 17.975], [0.029, 7.897, 17.949], [3.977, 9.022, 15.259], [5.361, 2.807, 19.944], [6.747, 6.783, 14.243]]}, "structure_after_r2SCAN": {"cell_angstrom": [10.5, 10.5, 29.0], "elements": "O Si O Si O O O Si Si Si Si O O O O O O O Si O O O O O O O O Si Si O O O Si Si Si Si O O O O O Si O Si Si O O Si O O O Si Si Si O O Si O O O O O O O O O O Si Si O O Si O O O O Hf O Hf O Hf O O O O O O O Hf O O O O Hf O Hf Hf Hf Hf Hf O O O O O O O O Hf Hf O O O O O O O O Hf Hf O O Hf O Hf O O Hf O Hf O Hf O O Hf O Hf O Hf Hf O Hf O O O O Bi O O Sc O Sc O O O Sc Sc O Sc O O Bi O Sc", "tags": "11100011011101111000110011011101001011001111000111100000000100000100000112211211111112122112122122112222121111211122211212222222211211212212112211111111111111111111", "positions_angstrom": [[8.255, 4.672, 12.202], [3.454, 2.912, 12.046], [8.907, 1.913, 12.486], [8.991, 2.382, 6.434], [5.299, 9.043, 7.333], [9.316, 6.219, 5.348], [2.513, 2.357, 13.177], [6.919, 10.116, 13.664], [4.609, 7.704, 7.916], [1.67, 4.951, 11.087], [7.966, 1.224, 11.393], [2.21, 10.403, 10.703], [9.418, 9.768, 7.695], [3.47, 8.308, 12.052], [6.889, 5.636, 9.76], [2.986, 4.564, 11.933], [4.299, 5.178, 9.637], [3.86, 3.095, 8.221], [1.38, 1.75, 6.793], [6.755, 5.609, 5.34], [0.359, 4.456, 11.874], [4.916, 7.645, 9.507], [10.026, 8.776, 5.347], [5.055, 3.831, 6.082], [10.495, 1.02, 14.427], [8.734, 0.655, 10.033], [8.08, 2.36, 7.788], [5.407, 6.248, 10.17], [9.505, 5.269, 11.529], [9.686, 6.855, 11.96], [10.437, 7.407, 7.546], [6.974, 0.184, 12.103], [5.292, 5.45, 6.014], [2.692, 6.386, 6.365], [2.733, 0.995, 9.59], [8.342, 5.941, 8.974], [5.43, 6.144, 11.788], [9.512, 5.357, 9.879], [0.071, 2.704, 6.706], [8.96, 0.892, 5.729], [2.378, 10.187, 13.546], [2.435, 9.499, 12.053], [1.569, 6.579, 10.958], [0.371, 7.665, 11.208], [9.948, 10.167, 6.197], [8.339, 5.241, 7.533], [8.464, 3.611, 5.515], [7.653, 1.44, 9.056], [5.444, 10.21, 14.302], [0.884, 8.811, 12.206], [7.124, 2.322, 10.396], [4.161, 2.634, 6.699], [5.199, 0.071, 7.848], [8.218, 5.172, 5.914], [0.951, 0.298, 6.195], [2.693, 2.35, 6.027], [10.4, 7.28, 5.915], [2.547, 5.174, 7.458], [3.906, 0.121, 8.826], [10.438, 8.478, 9.895], [8.208, 7.57, 8.814], [5.4, 6.366, 7.381], [3.919, 6.022, 5.331], [6.625, 0.3, 8.556], [1.715, 1.569, 8.356], [3.174, 2.22, 10.568], [4.995, 1.237, 6.722], [9.597, 8.398, 8.545], [3.162, 4.442, 8.786], [3.12, 7.67, 7.259], [1.366, 6.71, 5.513], [9.063, 1.672, 14.122], [2.709, 4.847, 17.58], [1.96, 9.934, 23.412], [1.962, 6.436, 23.416], [5.906, 3.149, 16.13], [6.817, 6.515, 17.859], [1.959, 2.933, 23.412], [4.0, 4.052, 16.102], [2.949, 6.401, 19.612], [4.221, 1.25, 19.353], [0.25, 6.48, 19.767], [3.055, 2.861, 19.107], [3.579, 5.035, 14.582], [2.611, 2.573, 16.217], [4.366, 4.686, 21.402], [5.519, 6.503, 19.682], [9.615, 4.691, 21.401], [3.111, 8.184, 22.987], [5.449, 1.014, 17.837], [0.259, 9.839, 19.721], [9.619, 8.184, 21.403], [7.558, 8.638, 13.656], [3.108, 1.184, 22.984], [6.886, 1.186, 21.599], [7.424, 4.247, 15.546], [0.525, 9.934, 21.882], [5.776, 6.435, 21.886], [4.153, 8.161, 19.24], [9.333, 8.159, 19.283], [9.612, 1.19, 21.4], [1.64, 4.686, 21.598], [9.652, 9.938, 23.35], [9.65, 2.938, 23.352], [0.267, 2.984, 19.727], [9.653, 6.436, 23.358], [8.252, 9.932, 19.661], [7.949, 8.292, 17.746], [1.412, 9.784, 17.991], [9.297, 4.582, 19.252], [6.89, 4.687, 21.596], [0.169, 4.774, 17.766], [8.268, 2.851, 19.525], [5.174, 5.144, 17.572], [4.362, 1.185, 21.402], [7.213, 6.435, 23.415], [4.403, 9.936, 23.36], [0.505, 1.167, 17.876], [6.856, 9.946, 18.218], [8.357, 1.186, 22.984], [3.035, 10.136, 19.116], [4.403, 6.433, 23.355], [8.362, 8.185, 22.986], [1.645, 8.185, 21.596], [3.108, 4.683, 22.986], [7.209, 2.938, 23.413], [6.893, 8.184, 21.598], [5.772, 2.937, 21.886], [7.211, 9.934, 23.413], [9.467, 1.19, 19.264], [2.314, 7.605, 14.589], [5.773, 9.934, 21.887], [8.049, 1.05, 17.737], [6.452, 4.817, 13.921], [0.523, 2.936, 21.883], [5.512, 9.846, 19.79], [8.36, 4.686, 22.986], [1.637, 1.185, 21.595], [4.127, 4.758, 19.267], [0.525, 6.436, 21.886], [1.803, 10.138, 16.026], [1.479, 6.424, 18.178], [4.368, 8.191, 21.405], [4.399, 2.935, 23.354], [5.014, 2.89, 12.308], [1.807, 4.284, 9.64], [0.711, 8.951, 14.598], [8.869, 3.075, 14.893], [4.999, 7.371, 14.398], [6.798, 2.657, 18.092], [7.894, 0.62, 14.521], [3.567, 6.566, 13.26], [8.234, 6.371, 19.339], [7.809, 4.488, 17.626], [5.448, 8.272, 17.646], [1.912, 1.401, 14.718], [6.352, 4.245, 12.034], [7.346, 6.308, 15.84], [1.405, 3.074, 17.924], [2.714, 8.056, 17.75], [0.197, 8.109, 17.702], [4.118, 8.963, 15.432], [5.51, 3.014, 19.7], [6.803, 6.87, 13.978]]}, "run_times": ["melt and quench of 2 cells with the learned potential PET-MAD, 64 runs (164 atoms): 3,296 to 5,388 s each on 4 vCPUs (AMD EPYC).", "r²SCAN relaxation, 126 runs (164 atoms): 92 to 1,962 s each on 16 vCPUs (AMD EPYC, Intel Xeon).", "HSE06 single point, 4 runs (164 atoms): 405 to 858 s each on 16 vCPUs (AMD EPYC, Intel Xeon)."]}